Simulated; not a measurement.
{"formula": "Cu2Al2SeS3", "space_group": "C2", "property": "point defect", "of": {"defect": "Cu on Al's site"}, "method": {"name": "r²SCAN supercell at one k-point, searched from several starting structures in PBEsol, corrected for its size, and set against HSE06's band edges", "program": "VASP 6.6.1, with our DFT code for the band edges and the permittivity, our DFT code for the search for higher spins, and pydefect 0.10.1 for the correction", "known_error": "This sort of defect wasn't checked systematically, but donors' levels deeper than 0.1 eV were 0.4 eV from measured ones on average, and anion vacancies' 0.6 eV; formation energies were 0.5 eV off for Schottky and Frenkel pairs, nearly all in halides, and a like calculation of neutral oxygen vacancies was 0.8 eV off."}, "notes": ["Charges from +4 to −4 were calculated, in a supercell of 48 atoms whose images lie 10.0 Å apart. There, at one mean-value k-point, away from Γ, VASP relaxed 28 defect structures with PBEsol, and then, with r²SCAN, the best at each charge that the defect held. A relaxation stops, often at its first step in the second functional, once it is predicted to gain under 4 meV more in the first or 8 meV in the second, and that gain is counted. One that runs out of steps may have up to 50 meV left. The size correction (after Kumagai and Oba) uses a static permittivity of 8.1 to 8.4 by axis.", "The remaining notes are on the crystal's structure and ground state.", "r²SCAN puts Cu's and Ag's filled d levels too high, so such a compound's gap is typically 0.6 to 1.1 eV too narrow, and can close."], "caution": "Some of these results are doubtful; see the notes after them.", "values": {"host_band_gap_eV": 2.85, "stable_charges": null, "transition_levels": [{"charges": "0/-1", "above_valence_band_eV": null, "below_conduction_band_eV": null}, {"charges": "-1/-2", "above_valence_band_eV": null, "below_conduction_band_eV": null}], "formation_energy_with_fermi_level_at_valence_band_top_eV": {"0": null, "-1": null, "-2": 3.33}, "formation_energy_with_fermi_level_in_mid_gap_eV": null, "growth_for_these_energies": {"favours_the_defect": "most", "chemical_potentials_from_elements_at_0_K_eV": {"Cu": -0.1, "Al": -2.26}, "in_equilibrium_with": ["the phases into which the crystal would decompose, in its place", "solid CuAlS₂ from the Materials Project", "solid Cu₂AlSe₃ from OQMD"]}, "opposite_growth": {"chemical_potentials_from_elements_at_0_K_eV": {"Cu": 0.0, "Al": -1.03}, "in_equilibrium_with": ["the phases into which the crystal would decompose, in its place", "elemental Cu", "solid CuAlS₂ from the Materials Project", "solid CuAl₅Se₈ (structure by analogy)"], "adds_to_formation_energy_eV": 1.13}, "unpaired_electrons": {"0": null, "-1": 1, "-2": 0}}, "structure": {"cell": {"a": 11.871, "b": 5.365, "c": 5.369, "beta": 116.57}, "sites": [["Cu", "4c", 0.1321, 0, 0.8676], ["Al", "4c", 0.1274, 0.5205, 0.3839], ["Se", "2a", 0, 0.2625, 0], ["S", "2b", 0, 0.7578, 0.5], ["S", "4c", 0.2501, 0.2652, 0.7413]], "relaxed_in": "r²SCAN", "starting_structure": "a calculated one from the Open Quantum Materials Database"}, "ground_state": {"method": "r²SCAN", "program": "our DFT code", "energy_above_hull_meV_per_atom": 5, "magnetic_order": "none"}, "notes_on_the_results": {"notes": ["Aligned by the mean electrostatic potential, HSE06's valence-band top lies 0.79 eV below r²SCAN's, and its conduction-band bottom 0.03 eV above r²SCAN's, whose gap is 2.03 eV with the supercell's settings. Unless it is said below, a deep level stays put while those edges move, so its depth changes by that edge's shift.", "It isn't known whether the defect can turn positive. It isn't clear whether one of its orbitals shifts with a band edge from r²SCAN to HSE06, which leaves its acceptor level (between 0.32 and 1.11 eV above the valence-band top) unsettled.", "At a charge of −2, it has 3 S at 2.28 Å and 1 Se at 2.43 Å, where Al had 3 S at 2.27 Å and 1 Se at 2.38 Å. At a charge of −1, with one unpaired electron, it has 3 S at 2.28 Å and 1 Se at 2.42 Å, where Al had 3 S at 2.27 Å and 1 Se at 2.38 Å. At a charge of 0, with two unpaired electrons, it has 3 S at 2.26 to 2.29 Å and 1 Se at 2.41 Å, where Al had 3 S at 2.27 Å and 1 Se at 2.38 Å.", "These energies put the crystal 5 meV per atom above its competing phases of other formulas, which is within the functional's error, so it is taken as level with them, which narrows the chemical potentials' range or fixes them.", "Where a closed shell's last filled and first empty orbitals lay close in energy and were at least partly localised, our DFT code relaxed it in r²SCAN both without spin and as a triplet. For the charge of 0, where they lay 0.06 eV apart, the triplet was then relaxed in VASP too, and there it lies 0.08 eV lower than the closed shell, and so takes its place. So the spin at 0 is unsure in r²SCAN. No state with opposed spins and no net moment was sought.", "The following capture's numbers are only for information, and aren't settled, since the energy of one of its two charges isn't. At a charge of −2 the defect can capture a hole from the valence-band top, which frees 1.71 eV. The atoms then move, by 0.8 amu^½ Å in mass-weighted distance, and give 0.09 eV to phonons, so the emission peaks at 1.62 eV. Of that relaxation, 0.07 eV is the correction for the cell's size, mostly for the ions' polarisation beyond it. The motion and its forces are only those within the cell. They relax too little within the cell for the phonons' energy to be told from noise, but by a classical estimate the band is 0.16 eV wide at half its height at 300 K. As it came, that energy is 47 meV, for a Huang–Rhys factor of 2.0, which is only for information. The two states' parabolas cross 7.1 eV up, which is the classical barrier to capture without light. Any error in HSE06's gap passes into these energies. With so little relaxation the barrier can't be told from noise either. In our tests in GaN, this method's emission peaks were 0.15 to 0.9 eV too low.", "At a charge of −4 at least one starting structure didn't settle, or rearranged the whole cell, and is left out. Where Cu has a partly filled d or f shell, its levels are less sure, since r²SCAN misplaces such a shell.", "This method gives each carrier all of its band edge's move from r²SCAN to HSE06, or none of it, though a carrier may really take a part. Carriers that several atoms near the defect share are given none, which may leave the calculated state too low at a charge of +2, +1, 0 and −1. Carriers in a wide orbital are given all of it, which raises the calculated state by 4.7 eV at a charge of +4, 3.9 eV at +3, 2.4 eV at +2 and 0.8 eV at +1, and may be too much. So the energy at a charge of +4, +3, +2, +1, 0 or −1 turns on that, and isn't settled. That leaves the list of stable charges, the formation energy in mid-gap and the levels (0/−1) and (−1/−2) unsettled.", "These numbers aren't settled, and are only for information. The charges that came out stable are 0, −1 and −2. With the Fermi level at the valence-band top, the formation energy came out at 5.29 eV at a charge of +4, 3.90 eV at +3, 2.10 eV at +2, 0.74 eV at +1, 0.51 eV at 0 and 1.62 eV at −1. Counted from the valence-band top, the runs put the level (0/−1) at 1.11 eV and the level (−1/−2) at 1.71 eV. In mid-gap the formation energy came out at 0.20 eV.", "With the Fermi level at the valence-band top, the formation energy is 7.19 eV at a charge of −3 and 10.38 eV at −4. By these runs those charges are never stable, and in a larger cell the defect may not keep them.", "With the Fermi level less than 1.18 eV below the conduction-band bottom its energy is below zero, so it would form until it had pushed the Fermi level back.", "Each charge's spin was chosen in PBEsol, unless a triplet was run as above, and at a k-point that splits degenerate levels, so a higher one may be the true one. Only the nearest neighbours are listed, so longer bonds may be left out. HSE06 often makes so wide a gap too narrow, by a few tenths of an eV or, in the widest, by over 2 eV, so levels may lie further from one edge or both than is given, and one just inside the true gap may be missed. The edges' error also passes into the formation energies of charged states, and of those with a shallow or localised carrier."]}, "run_times": {"this_property": ["Our DFT code, r²SCAN single point (8 atoms, 60 k-points): 7 s on 4 vCPUs (AMD EPYC).", "Our DFT code, HSE06 single point with band energies (8 atoms, 60 k-points, bands at 2 k-points): 55 s on 16 vCPUs (AMD EPYC).", "Our DFT code, r²SCAN single point with band energies (8 atoms, 128 k-points, bands at 4 k-points): 12 s on 4 vCPUs (AMD EPYC).", "Our DFT code, r²SCAN DFPT Γ-point phonons, permittivity and Born charges with their ground state (8 atoms, 96 k-points, further k-points of its own for the field's response): 36 s on 16 vCPUs (AMD EPYC).", "pydefect, finite-size charge corrections, 40 runs: 2 to 3 s each on 4 vCPUs (AMD EPYC), summing to 82 s.", "Our DFT code, r²SCAN relaxation of a supercell's atoms, to compare its spins, 2 runs (48 atoms, 1 k-point): 30 s (1 step) and 90 s (spin-polarised, 2 steps) on 4 vCPUs (Intel Xeon).", "Its runs, timed or not, include those on the perfect crystal, and any on an element, but not those behind its hull of competing phases."]}}